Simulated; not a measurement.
{"formula": "CsSn", "space_group": "P-43n", "property": "lattice thermal conductivity", "of": {"temperature_K": 600}, "method": {"name": "the phonons' Boltzmann equation with three-phonon, four-phonon and isotope scattering, and wave-like tunnelling between branches, on forces from r²SCAN", "program": "The DFT code, phono3py 4.13 and FourPhonon 1.3, with our own scripts for the force constants", "known_error": "In our tests near 300 K, some in PBEsol, crystals that were too anharmonic for this method or had imaginary modes came out at 0.3 to 4 times the measured value."}, "notes": ["An element's sites are numbered in the order in which the structure lists them.", "Wavevectors q are in the reciprocal axes of the conventional cell.", "The values leave out spin–orbit coupling.", "The remaining notes are on the crystal's structure and ground state.", "The gap in r²SCAN is typically 20 to 30% too narrow, by our tests."], "caution": "Some of these results are doubtful; see the notes after them.", "values": {"conductivity_W_per_m_K": null}, "structure": {"cell": {"a": 14.688}, "sites": [["Cs", "8e", 0.1666, 0.1666, 0.1666], ["Cs", "24i", 0.0655, 0.1414, 0.6638], ["Sn", "8e", 0.429, 0.429, 0.429], ["Sn", "24i", 0.0661, 0.4231, 0.6802]], "relaxed_in": "r²SCAN", "starting_structure": "a measured one from the Crystallography Open Database"}, "ground_state": {"method": "r²SCAN", "program": "dft", "energy_above_hull_meV_per_atom": 0, "magnetic_order": "none"}, "notes_on_the_results": {"notes": ["The conductivity isn't settled, since in displacements as large as thermal motion's at 600 K the cubic forces are 34.5% of the harmonic ones, and we trust force constants of the lattice at rest only up to 30%. The fitted force constants give no imaginary phonon.", "Its phonons' widths are on average 12.5% of their frequencies, where we trust this perturbation theory only up to 8%. Without four-phonon scattering, whose calculated rates are unsure once they are so high, the mean width would be 6.9%. The solution itself came to 0.18 W/(m K), as a mean over directions. That and the figures below may be far off, and count as no values. In our tests, crystals that were too anharmonic mostly came out at 0.4 to 0.9 times their measured conductivities, but CuI at 4 times. The force constants were fitted to the forces in 22 randomly displaced supercells, with Born charges found by perturbation theory with r²SCAN.", "The heat capacity is 0.83 MJ/(m³ K). In displacements as large as classical thermal motion's, the cubic forces are 34% of the harmonic ones. The strongest bonds set that figure, which says little of a loosely held atom. Over all the modes, most of which carry little heat, the phonons' widths are on average 12.5% of their frequencies, and would be 6.9% without four-phonon scattering. Four-phonon collisions make 14% of the scattering of those that carry the heat.", "Half of the heat is carried by phonons below 11 cm⁻¹, and nine tenths below 23, in a spectrum that reaches 194 and whose widest gap runs from 143 to 193. Half is carried by free paths of over 9.4 nm, in modes that hold 0.33% of the heat capacity. Half is carried by phonons that are faster than 1.00 km/s, and half by those that live longer than 8.3 ps. These medians follow whichever modes still carry the heat, so more scattering can raise them.", "By frequency, in steps of 5 cm⁻¹ from zero, the shares of the heat are 12, 32, 30, 13, 4, 3 and 2%, with 4% above 35. By branch, counted from the lowest at each wavevector, the first 6 carry 25, 24, 26, 4, 3 and 4%, and the other 186 together 14%.", "These are the 8 modes with the largest shares of the heat on this mesh of 125 wavevectors, each with its number of equivalent wavevectors, its frequency, speed and lifetime, and their joint share: branch 3 at q = (1/5, 0, 0), ×6, 10 cm⁻¹, 2.1 km/s, 14 ps, 10.9%; branch 3 at q = (1/5, 1/5, 0), ×12, 12 cm⁻¹, 1.8 km/s, 8.8 ps, 9.4%; branch 1 at q = (1/5, 0, 0), ×6, 4 cm⁻¹, 0.94 km/s, 37 ps, 6.0%; branch 2 at q = (1/5, 0, 0), ×6, 4 cm⁻¹, 0.94 km/s, 37 ps, 6.0%; branch 2 at q = (1/5, 1/5, 0), ×12, 8 cm⁻¹, 1.2 km/s, 12 ps, 5.9%; branch 1 at q = (1/5, 1/5, 0), ×12, 6 cm⁻¹, 0.97 km/s, 19 ps, 5.7%; branch 2 at q = (2/5, 1/5, 0), ×24, 11 cm⁻¹, 1.2 km/s, 6.4 ps, 4.3%; branch 1 at q = (2/5, 1/5, 0), ×24, 10 cm⁻¹, 0.91 km/s, 8.2 ps, 3.4%. The modes nearest Γ also stand for the longer waves that the mesh misses, so their shares, and those of the lowest frequencies, depend on the mesh.", "It would be 6% higher without four-phonon scattering, the same with one isotope of each element, and the same by relaxation times. Tunnelling between modes gives 64% of it, or 0.11 W/(m K), which is left out of the shares of the heat above. Our own correction for the longest sound waves, which phono3py's mesh samples poorly, gives 7% of the conductivity. In grains of 100 nm, whose walls scatter every phonon, it is 0.17 W/(m K), or 94% as much. That includes 0.11 W/(m K) of tunnelling, which was calculated again with the walls' scattering added to the modes' widths. Of the heat in those grains, tunnelling aside, half is carried below 12 cm⁻¹ and nine tenths below 25, and the lowest three branches carry 72%. Tunnelling isn't calculated again for the mean values without four-phonon scattering and with one isotope of each element, but is held at 0.11 W/(m K).", "By the fitted force constants, the lowest optical mode at Γ is 16 cm⁻¹, with 50% of its kinetic energy on Cs (33% on Cs2 and 17% on Cs1) and 50% on Sn (27% on Sn2 and 23% on Sn1); and the lowest mode of the waves that double the cell, at X, is 10 cm⁻¹, moving the atoms mostly across the wavevector, with 53% of its kinetic energy on Cs (37% on Cs2 and 15% on Cs1) and 47% on Sn (35% on Sn2 and 13% on Sn1). Under 40 cm⁻¹ the fit can be off by tens of cm⁻¹, and can hide a weak instability. A mode can be low because its atoms are heavy, so these shares needn't show which atom is held most loosely.", "At 600 K its phonons are strongly damped. Heat then also shifts their frequencies, which is left out, and can change the value by a third or more.", "A separate calculation of its harmonic spectrum, by frozen waves, found no imaginary mode at its own wavevectors.", "The remaining notes are on the crystal's structure and ground state.", "Its volume ends 5% larger than in the measured structure from which it began, which is beyond the usual error."]}, "run_times": {"this_property": ["Drawing of randomly displaced supercells: 3 s on 4 vCPUs (AMD EPYC).", "r²SCAN single point, 26 runs: from 55 s (192 atoms, 1 k-point) to 8.8 min (320 atoms, 2 k-points) on 16 vCPUs (Intel Xeon), summing to 2.0 h.", "r²SCAN DFPT permittivity and Born charges with their ground state (64 atoms, 3×3×3 k-mesh, further k-points of its own for the field's response): 3.4 min on 16 vCPUs (Intel Xeon).", "phono3py and FourPhonon, phonon Boltzmann transport with three-phonon scattering and randomly sampled four-phonon processes, after a fit of force constants to given forces (64 atoms, 125 three-phonon q-points): 6.9 min on 16 vCPUs (AMD EPYC).", "Together these used 35 vCPU-hours."]}}